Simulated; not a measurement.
{"formula": "SbSBr", "space_group": "Pnma", "property": "the gap, split-off energies, and Rashba and valley splittings of an insulator", "method": {"name": "a study of the band edges with spin–orbit coupling, starting from the crystal as relaxed in r²SCAN+rVV10", "program": "dft", "settings": {"functional": "r2SCAN"}, "run_in": "r²SCAN with spin–orbit coupling", "as_run": ["The DFT code calculated the crystal again in r²SCAN with spin–orbit coupling, self-consistently and with no atom moved."], "in_general": "The DFT code finds the band edges self-consistently with spin–orbit coupling, on the ground state's structure. A Rashba or other linear coefficient is half the slope at which the spins' branches part, from where time reversal joins them. In r²SCAN, split-off energies lie typically 5% under the measurements in Carrier and Wei (arXiv:cond-mat/0403409). One giant Rashba splitting matches Sakano's photoemission (arXiv:1205.3005). The gaps are too narrow. The DFT code gives the levels and spins. Our own scripts take their differences and slopes, and take the crystal field out of a split-off energy by Hopfield's model."}, "notes": ["The DFT code calculated the crystal again in r²SCAN with spin–orbit coupling, self-consistently and with no atom moved.", "The crystal has an inversion, which with time reversal keeps every level twofold, so no band's spins are split."], "values": {"band_gap_with_spin–orbit_coupling_in_r²SCAN_in_eV": 1.9, "split-off_energy_of_the_valence_edge_in_r²SCAN_in_eV": null, "spin_splitting_at_the_valence_edge_in_r²SCAN_in_meV": 0, "linear_coefficient_of_the_valence_edge's_spin_splitting_in_r²SCAN_in_eV_Å": 0, "share_of_Rashba's_pattern_in_the_valence_edge's_spins_in_r²SCAN_in_%": 0, "share_of_the_valence_edge's_spins_on_one_axis_in_r²SCAN_in_%": null, "overall_share_of_the_valence_edge's_spins_on_one_axis_in_r²SCAN_in_%": null, "split-off_energy_of_the_conduction_edge_in_r²SCAN_in_eV": null, "spin_splitting_at_the_conduction_edge_in_r²SCAN_in_meV": 0, "linear_coefficient_of_the_conduction_edge's_spin_splitting_in_r²SCAN_in_eV_Å": 0, "share_of_Rashba's_pattern_in_the_conduction_edge's_spins_in_r²SCAN_in_%": 0, "share_of_the_conduction_edge's_spins_on_one_axis_in_r²SCAN_in_%": null, "overall_share_of_the_conduction_edge's_spins_on_one_axis_in_r²SCAN_in_%": null, "valley_splitting_of_the_valence_edge_in_r²SCAN_in_meV": 0}, "structure": {"cell": {"a": 8.332, "b": 3.948, "c": 9.774}, "sites": [["Sb", "4c", 0.1199, 0.25, 0.1331], ["S", "4c", 0.339, 0.25, 0.4531], ["Br", "4c", 0.0129, 0.25, 0.6762]], "relaxed_in": "r²SCAN+rVV10", "starting_structure": "a measured one from the Crystallography Open Database"}, "notes_on_the_results": {"notes": ["Band gap with the coupling: 1.90 eV, indirect, from a point near k = (0, 0.23, 0) to a point near k = (0.25, 0, 0.35), against 1.99 eV without it. Here k is in the reciprocal axes of the conventional cell.", "Without the coupling, neither edge is a threefold level that lies clear of the other bands, so no split-off energy is given."]}, "run_times": {"this_calculation": ["r²SCAN single point, 2 runs (12 atoms): 10 s (36 k-points) and 26 s (126 k-points) on 4 vCPUs (Intel Xeon).", "r²SCAN single point with band energies (12 atoms, 36 k-points, bands at 69 k-points): 9 s on 16 vCPUs (Intel Xeon).", "r²SCAN single point with band energies, 2 runs (12 atoms, 36 k-points): 14 s (bands at 7 k-points) and 26 s (bands at 33 k-points) on 4 vCPUs (Intel Xeon).", "r²SCAN+SOC single point with band energies (12 atoms, 36 k-points, with a search for the band edges over many further k-points): 11 s on 16 vCPUs (Intel Xeon).", "Together these used 10 vCPU-minutes."]}}